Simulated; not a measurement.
{"what": "the O 1s XPS line, atom by atom", "series": ["the O 1s line in this stack, by the atom's bonds and depth, with typical atoms of the commonest and the most unlike bondings", "the core lines of amorphous SiO₂ between electrodes, by the electrode", "the O 1s line of O in each bonding at an interface, from that of the amorphous SiO₂ there, by the stack"], "stack": "amorphous SiO₂ between Pt(111) electrodes", "model": "The clean cell has 189 atoms and an area of 101 Å², with sides of 10.0 and 10.0 Å. It repeats the electrode and the oxide with no vacuum, so it's a shorted capacitor with two interfaces, whose outer planes of metal are 21.1 Å apart. The electrode is 5 atomic planes of fcc Pt(111). It has r²SCAN's lattice. The oxide has its exact formula, with no further oxygen for the electrode. The learned potential PET-MAD melted the oxide and cooled it over 19 ps to its bulk's density, with springs that kept the electrode whole, the silica fully bonded and the layers from mixing. r²SCAN took the lowest of 2 such stacks, tried 28 local disturbances on it (none of the last round lowered it by over 0.06 eV), and relaxed its atoms and period. It is one model, and a real interface has many structures. A barrier comes from a straight line through the oxide's inner potentials, extended towards the metal, though in a glass they can bend. ", "method": "XPS binding energies by ΔSCF in VASP 6.6.1, with plane waves to 420 eV and PAW potentials, in the meta-GGA r²SCAN, the meta-GGA LAK and the GGA PBEsol, each self-consistent. A binding energy is the total energy with one core electron taken from one atom, less the ground state's, with the atoms held. The valence electrons relax about the hole. The hole is spherical and has no spin, and the other core electrons are frozen, so there are no multiplets, spin–orbit splittings, satellites or widths. The structures were relaxed beforehand in our DFT code's r²SCAN. The runs have the one k-point (¼, ¼, 0), 0.2 eV of Gaussian smearing and no spin. The electron goes to the Fermi level, so the cell stays neutral. The hole's periodic images are removed by this study's own model of a Gaussian charge between grounded plates, with the oxide's calculated optical permittivity. The metal's electrons screen the hole, partly on its own atom, whose gain is counted in the bands within about 1 eV of the Fermi level. Holes are made only in the metal and within about 5.5 Å of it, since in so small a cell a further one and its images can pull the oxide's conduction band down to the Fermi level. The PAW files are O, Pt_sv_GW and Si_GW. Where mixing didn't settle, a run went on by direct minimisation, and any error from FEXCP is that first try's.", "known_errors": "Against measurements, this study's HSE06 values (r²SCAN's at metals) were off on average by 0.32 eV (28.4%) in 55 shifts of atoms at interfaces or defects (with the right sign in 50 of the 51 of 0.3 eV or more), 0.33 eV (12.1%) in 16 shifts between layers (with the right sign in 16 of the 16 of 0.3 eV or more) and 0.42 eV (42% of a typical shift of 1 eV) in 38 lines counted from another element's or from a metal's Fermi level. Our marks are 25% with nine right signs in ten for each of the first two groups, and 0.5 eV for the third. By those, the first misses. Without GeO₂'s values, whose miss led us to change Ge's PAW file, the first group was 0.29 eV (26.6%) off, and the first misses. 49 more measured values have no calculated one. A measured peak's assignment to a bonding is itself often inferred, and some were measured on another shell, as Ga's and Ge's 3d. Of the shifts in the first two groups, O's 12 were 0.50 eV (32.1%) off. As a test of the frozen core, HSE06's shifts between gas molecules were set against all-electron ΔSCF in PySCF: O 1s was, on average over 15 shifts, 0.02 eV (1%) off. The oxide's binding energies include this model's interface dipole, and are probably too high: against 18 measurements, such stacks' barriers for electrons in our DFT code's HSE06 were 0.8 eV off on average (25%) with oxidised interfaces and 1.3 eV (42%) with stoichiometric ones, mostly too low. In r²SCAN, in two stacks on Ru, a 4 × 4 mesh of k-points lowered the metal's line by 0.12 to 0.13 eV, which can be most of a metal atom's shift, and six of the oxide's by up to 0.06 eV (6% of a shift of 1 eV). In four stacks, twice the area moved eight of the oxide's lines by −0.07 to +0.12 eV. It raised most those whose hole draws part of an electron into the oxide, as happens where the barrier is low. ", "conventions": "A shift is positive where the binding energy is higher, and counts from a layer's mean line in the clean stack: O 1s from that of the amorphous SiO₂. A mean line is that of the layer's regular inner atoms, with their mean initial state and the mean screening of up to three of them. In the oxide they are those 3 to 5.5 Å from the metal, which screens them more than it would a thick film, and so unevenly that this zero is uncertain by a few tenths of an eV. A shift's initial-state part is that of the core's Kohn–Sham level in the ground state, and its final-state part is the rest, which comes from how the hole is screened. Each binding energy is calculated as a difference from the same line in a gas, and put on an absolute scale by the measured O 1s at 539.9 eV in H₂O (as given in Huang, J. Chem. Theory Comput., 20, 7990, 2024). A shift uses no measured value. Bader charges are our DFT code's, in r²SCAN, without the hole. Atoms keep their numbers in the clean stack. A depth counts from the plane that divides two layers, which an interface's own atoms can lie on either side of.", "mean_lines": [{"line": "O 1s", "layer": "amorphous SiO₂", "inner_atoms": 23, "of_which_a_hole_counts_in_the_mean": 3, "shift_eV": "the zero", "O 1s binding energy from the Fermi level, eV": {"r²SCAN": 532.08, "LAK": 532.2, "PBEsol": 532.08}, "standard_deviation_of_their_initial_state_shifts_in_PBEsol_eV": 0.15, "part of the line that is screening by the other layers, in the continuum model, eV": -0.57}], "atoms_with_a_hole": [{"atom": "O181", "place": "1.5 Å outside the electrode's outer plane at interface 1", "bonds_angstrom": {"Si156": 1.616, "Pt63": 2.129, "Pt66": 2.141}, "bond_angles_degrees": [87, 128, 129], "bader_charge": -1.33, "O 1s shift, eV": {"r²SCAN": -1.84, "LAK": -2.0, "PBEsol": -1.61}, "parts_of_PBEsol's_shift_eV": {"initial_state": 0.83, "final_state": -2.44}, "O 1s binding energy from the Fermi level, eV": {"r²SCAN": 530.24, "LAK": 530.2, "PBEsol": 530.47}}, {"atom": "O107", "place": "4.9 Å into the amorphous SiO₂ from the electrode's outer plane at interface 1", "bonds_angstrom": {"Si93": 1.615, "Si104": 1.616}, "bond_angles_degrees": [169], "bader_charge": -1.69, "O 1s shift, eV": {"r²SCAN": 0.24, "LAK": 0.25, "PBEsol": 0.22}, "parts_of_PBEsol's_shift_eV": {"initial_state": 0.12, "final_state": 0.1}, "O 1s binding energy from the Fermi level, eV": {"r²SCAN": 532.33, "LAK": 532.46, "PBEsol": 532.31}, "its_gain_of_electrons_with_the_hole_in_r²SCAN": 0.0}, {"atom": "O169", "place": "5.1 Å into the amorphous SiO₂ from the electrode's outer plane at interface 1", "bonds_angstrom": {"Si79": 1.608, "Si104": 1.612}, "bond_angles_degrees": [144], "bader_charge": -1.69, "O 1s shift, eV": {"r²SCAN": 0.18, "LAK": 0.18, "PBEsol": 0.16}, "parts_of_PBEsol's_shift_eV": {"initial_state": -0.04, "final_state": 0.2}, "O 1s binding energy from the Fermi level, eV": {"r²SCAN": 532.26, "LAK": 532.38, "PBEsol": 532.24}, "its_gain_of_electrons_with_the_hole_in_r²SCAN": 0.0}, {"atom": "O180", "place": "3.7 Å into the amorphous SiO₂ from the electrode's outer plane at interface 2", "bonds_angstrom": {"Si166": 1.62, "Si105": 1.643}, "bond_angles_degrees": [132], "bader_charge": -1.68, "O 1s shift, eV": {"r²SCAN": -0.41, "LAK": -0.39, "PBEsol": -0.42}, "parts_of_PBEsol's_shift_eV": {"initial_state": -0.13, "final_state": -0.29}, "O 1s binding energy from the Fermi level, eV": {"r²SCAN": 531.67, "LAK": 531.81, "PBEsol": 531.66}, "its_gain_of_electrons_with_the_hole_in_r²SCAN": 0.0}, {"atom": "O132", "place": "1.8 Å into the amorphous SiO₂ from the electrode's outer plane at interface 2", "bonds_angstrom": {"Si105": 1.586, "Pt14": 2.0}, "bond_angles_degrees": [132], "bader_charge": -1.35, "O 1s shift, eV": {"r²SCAN": -2.67, "LAK": -2.77, "PBEsol": -2.46}, "parts_of_PBEsol's_shift_eV": {"initial_state": -0.25, "final_state": -2.21}, "O 1s binding energy from the Fermi level, eV": {"r²SCAN": 529.41, "LAK": 529.43, "PBEsol": 529.62}, "its_gain_of_electrons_with_the_hole_in_r²SCAN": -0.05}, {"atom": "O186", "place": "1.7 Å into the amorphous SiO₂ from the electrode's outer plane at interface 2", "bonds_angstrom": {"Si92": 1.618, "Pt4": 2.146, "Pt5": 2.233}, "bond_angles_degrees": [81, 119, 133], "bader_charge": -1.33, "O 1s shift, eV": {"r²SCAN": -2.25, "LAK": -2.39, "PBEsol": -2.02}, "parts_of_PBEsol's_shift_eV": {"initial_state": 0.44, "final_state": -2.46}, "O 1s binding energy from the Fermi level, eV": {"r²SCAN": 529.84, "LAK": 529.82, "PBEsol": 530.06}, "its_gain_of_electrons_with_the_hole_in_r²SCAN": -0.04}], "agreement_of_the_functionals_on_those_shifts": {"margin": 0.1, "all methods": {"on_each_atom's_sign": {"agree": 6, "disagree": 0}, "on_each_pair's_order": {"agree": 14, "disagree": 0, "too_close_to_tell": 1}}, "LAK against r²SCAN": {"on_each_atom's_sign": {"agree": 6, "disagree": 0}, "on_each_pair's_order": {"agree": 14, "disagree": 0, "too_close_to_tell": 1}, "mean_difference": -0.0617, "mean_absolute_difference_as_percent_of_the_mean_size": 5.7, "mean_absolute_difference_in_changes_between_atoms_as_percent_of_their_mean_size": 6.2}, "PBEsol against r²SCAN": {"on_each_atom's_sign": {"agree": 6, "disagree": 0}, "on_each_pair's_order": {"agree": 14, "disagree": 0, "too_close_to_tell": 1}, "mean_difference": 0.103, "mean_absolute_difference_as_percent_of_the_mean_size": 9.5, "mean_absolute_difference_in_changes_between_atoms_as_percent_of_their_mean_size": 9.5}}, "PBEsol's initial-state shifts of all the O atoms, with no hole": [{"layer": "amorphous SiO₂", "bonded_to": "two Pt and one Si", "atoms": 3, "mean_eV": 0.62, "range_eV": [0.44, 0.83]}, {"layer": "amorphous SiO₂", "bonded_to": "one Pt and one Si", "atoms": 1, "mean_eV": -0.25}, {"layer": "amorphous SiO₂", "bonded_to": "two Si", "atoms": 72, "mean_eV": -0.01, "range_eV": [-0.5, 0.27]}], "median minutes for one hole on 32 CPUs, with each functional starting from the last one's orbitals": {"PBEsol": 13.5, "r²SCAN": 15.7, "LAK": 16.0}, "run_times": ["single points of the ground state in VASP, in PBEsol, then r²SCAN, then LAK (189 atoms): 2,884 s on 32 vCPUs (Intel Xeon).", "single points with a core hole in VASP, in PBEsol, then r²SCAN, then LAK, 6 runs (189 atoms): 1,900 to 4,069 s each on 32 vCPUs (AMD EPYC, Intel Xeon)."]}